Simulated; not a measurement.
{"formula": "TiMnPt6", "space_group": "P6_3/mmc", "property": "electric field gradients and quadrupole couplings", "method": {"name": "r²SCAN", "program": "dft", "known_error": "These runs use the DFT code's usual PAW data, as the ground state did."}, "notes": ["The gradients are for atoms at rest. Vzz is the tensor's principal value of largest size. A coupling is the size of eQVzz/h, for the isotope's tabulated quadrupole moment Q (Stone, IAEA, INDC(NDS)-0833, 2021). A site's number counts its element's sites in the structure's order.", "Spin–orbit coupling is left out, which can move the gradients at and beside Pt. In our tests it moved some heavy elements' by next to nothing, and Bi's in Bi₂Se₃ by over half.", "The remaining notes are on the crystal's structure and ground state.", "r²SCAN can give a metal moments that are too large, or that the real one lacks, and can choose the wrong order."], "caution": "Some of these results are doubtful; see the notes after them.", "structure": {"cell": {"a": 5.53, "c": 9.077}, "sites": [["Ti", "2a", 0, 0, 0], ["Mn", "2c", "1/3", "2/3", 0.25], ["Pt", "6g", 0.5, 0, 0], ["Pt", "6h", 0.8322, 0.6644, 0.25]], "relaxed_in": "r²SCAN", "starting_structure": "a calculated one, made by putting other elements into a structure from the Materials Project or the Crystallography Open Database and relaxing it with the learned potential PET-OMat"}, "values": {"sites": {"Ti": {"Vzz_1e21_V_per_m2": -1.07, "asymmetry": 0.04, "isotope": "49Ti", "quadrupole_coupling_size_MHz": 6.41, "highest_NQR_line_MHz": 1.37}, "Mn": {"Vzz_1e21_V_per_m2": 0.11, "asymmetry": 0.09, "isotope": "55Mn", "quadrupole_coupling_size_MHz": 0.901, "highest_NQR_line_MHz": 0.27}, "Pt1": {"Vzz_1e21_V_per_m2": 10.7, "asymmetry": 0.68, "Vzz_axis": "at right angles to c (towards a neighbouring Ti)"}, "Pt2": {"Vzz_1e21_V_per_m2": -4.93, "asymmetry": 0.46, "Vzz_axis": "along c"}}}, "ground_state": {"method": "r²SCAN", "program": "dft", "energy_above_hull_meV_per_atom": 43, "magnetic_order": "antiferromagnetic"}, "notes_on_the_results": {"notes": ["At Pt2, a coarser mesh of k-points changes the gradient by 6%.", "By Löwdin's projections in the DFT code, Pt1's d orbitals hold 8.98 electrons, and dxy + dx²−y² − (dxz + dyz)/2 − dz² is +0.05, with z along the axis of Vzz; Pt2's d orbitals hold 8.97 electrons, and dxy + dx²−y² − (dxz + dyz)/2 − dz² is +0.02, with z along the axis of Vzz. These counts move charge from anions to cations, so they compare only between sites with like neighbours, and to about 0.03 electron. A positive imbalance makes Vzz more positive, but uneven p orbitals, which aren't counted, often outweigh it.", "The gradient at Pt1 and Pt2 is what is left of large parts that cancel.", "At Ti and Mn, a coarser mesh of k-points may change the gradient by up to a quarter, or by 0.04 × 10²¹ V/m² where it is small.", "We haven't compared a gradient at Pt1 and Pt2 with measurement, so the known error doesn't cover it.", "The gradients are those of the magnetic state, whose order, uneven filling of the orbitals or slight distortion can give a site a gradient or an asymmetry that the structure's symmetry forbids. Where it makes a site's atoms differ, the largest is given. Vzz runs from +10.1 to +10.7 at Pt1 and from −4.93 to −4.15 at Pt2. An NQR line leaves out the hyperfine field of that order, which would split it.", "The remaining notes are on the crystal's structure and ground state.", "The crystal lies 43 meV per atom above another structure of this formula, one from Alexandria in space group P4/mmm."]}, "run_times": {"this_property": ["r²SCAN single point with electric field gradients (32 atoms, 224 k-points, spin-polarised): 6.0 min on 16 vCPUs (Intel Xeon).", "r²SCAN single point with electric field gradients on a coarser k-mesh as a check (32 atoms, 128 k-points, spin-polarised): 87 s on 16 vCPUs (Intel Xeon).", "r²SCAN single point (32 atoms, 180 k-points, spin-polarised): 5.2 min on 16 vCPUs (Intel Xeon).", "Together these used 3.4 vCPU-hours."]}}